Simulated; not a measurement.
{"formula": "BaF3", "space_group": "Pmmn", "property": "electric field gradients and quadrupole couplings", "method": {"name": "r²SCAN", "program": "dft", "known_error": "In our tests on 74 crystals, none a known magnet or with a U, 83 quadrupole couplings lay typically 10% from the measured ones, but small ones can be far off, and in four salts with nearly degenerate d orbitals Fe's Mössbauer splittings were mostly 1.6 to 3 times too large."}, "notes": ["The gradients are for atoms at rest. Vzz is the tensor's principal value of largest size. A coupling is the size of eQVzz/h, for the isotope's tabulated quadrupole moment Q (Stone, IAEA, INDC(NDS)-0833, 2021). A site's number counts its element's sites in the structure's order.", "The gradients are those of the magnetic state, whose order, uneven filling of the orbitals or slight distortion can give a site a gradient or an asymmetry that the structure's symmetry forbids. Where it makes a site's atoms differ, the largest is given. An NQR line leaves out the hyperfine field of that order, which would split it.", "The remaining notes are on the crystal's structure and ground state.", "Where the moments lie on non-metals, the gap in r²SCAN can be far narrower than a hybrid functional's.", "r²SCAN can choose the wrong magnetic order, or give one to a crystal that really has none."], "caution": "Some of these results are doubtful; see the notes after them.", "values": {"sites": {"Ba": {"Vzz_1e21_V_per_m2": 3.39, "asymmetry": 0.12, "Vzz_axis": "along c", "isotope": "137Ba", "quadrupole_coupling_size_MHz": 19.3, "highest_NQR_line_MHz": 9.69}, "F1": {"Vzz_1e21_V_per_m2": 0.43, "asymmetry": 0.86}, "F2": {"Vzz_1e21_V_per_m2": 25.7, "asymmetry": 0.0}}}, "structure": {"origin_choice": 2, "cell": {"a": 4.476, "b": 4.6, "c": 6.48}, "sites": [["Ba", "2a", 0.25, 0.25, 0.219], ["F", "2b", 0.25, 0.75, 0.0276], ["F", "4e", 0.25, 0.0398, 0.6299]], "relaxed_in": "r²SCAN", "starting_structure": "a calculated one from the Alexandria database"}, "ground_state": {"method": "r²SCAN", "program": "dft", "energy_above_hull_meV_per_atom": 13, "magnetic_order": "antiferromagnetic"}, "notes_on_the_results": {"notes": ["Where the asymmetry is near 1, Vzz's sign and axis say little.", "The remaining notes are on the crystal's structure and ground state.", "Learned potentials relaxed some other structures of this formula and put them higher, and DFT didn't calculate them, so one may still be lower."]}, "run_times": {"this_property": ["r²SCAN single point with electric field gradients (16 atoms, 150 k-points, spin-polarised): 23 s on 16 vCPUs (Intel Xeon)."]}}